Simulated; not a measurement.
{"conductor": "CoSi2 (fluorite)", "space_group": "Fm-3m (225)", "shape": "a free-standing (111) film with both faces ending in Si that, as cut, lies 0.77 Å above the next layer, of Co", "atoms_in_the_bare_cut's_repeat": "Co6Si12", "nominal_thickness_nm_at_r²SCAN's_lattice": 1.84, "series": ["The (111) films of CoSi2 (fluorite) with both faces ending in Si that, as cut, lies 0.77 Å above the next layer, of Co", "Conductors' bare films of about 1.8 nm in thickness"], "about": "The ballistic conductance counts the channels that are open along the current, with the atoms at rest. It's the most that this perfect periodic structure could pass, with ideal contacts, and isn't a resistivity: a real line conducts far less once it's longer than a mean free path, and roughness can scatter its surface's states most.", "method": "Plane-wave PAW DFT in VASP, in r²SCAN, PBEsol and RPBE, at 450 eV, with the datasets Si and Co, about 15 Å of vacuum and no dipole correction. The structure is r²SCAN's, and in PBEsol and RPBE it's scaled evenly to that method's own bulk volume, without being relaxed again. The self-consistent run, which gives the work function, has a Gaussian smearing of 0.06 eV, and k-points that span 60 Å or more. In its fixed potential we took the bands and their slopes at 721 k-points in r²SCAN, on a mesh that is 3 times as fine near the Fermi level. Our own script then continued each level linearly across its cell of that mesh, found the chemical potential at 300 K, and averaged the number of open channels over the electrons' energies. The bulk's values are calculated likewise, along the same direction. The nominal thickness is that of a layer that holds the conductor's atoms at the bulk's mean volume for an atom. The excess energy is at 0 K, over as much of the bulk crystal as its atoms make. 1 fΩ m² is 10⁻¹⁵ Ω m², and one quantum is 77.5 µS.", "structure_found_by": "It's a flat cut through the crystal. It keeps r²SCAN's bulk lattice along its plane, in the shortest repeat. PBEsol relaxed all its atoms, both as cut and from a shaken start with no symmetry. The shaken one ended no lower, to within 7 meV, so r²SCAN then relaxed the other. Longer repeats and other packings weren't searched, so it needn't be the lowest form, and a real film might reconstruct or break up. r²SCAN's relaxation has 0.1 eV of smearing, and k-points that span 40 Å or more. With those it also tried a start with parallel moments and one with mixed signs. No moment of 0.1 μB stayed that lowers the cell by 3 meV, so the final runs start with no spin.", "tests": "Our sums gave free electrons' exact conductance within 1% in one, two and three dimensions, but they can miscount at a node or a small gap, usually upwards, unless the mesh there is very fine. Several metals' bulk conductances are within about 1% of those that a second code, our DFT code, gave by another method, and CoSi's and CuAl2's within 3%. A finer mesh moved most tested bulks' by at most about 1%. In seven films, of Cu, Ru, Mo, NiAl, MoP, CoSi and NbAs, a cutoff of 600 eV, 5 Å more vacuum, denser k-points or a finer mesh for the bands moved r²SCAN's conductance by at most 1.1%, its excess energy by 0.4% and its work function by 0.03 eV (0.7%). ", "lab_check": "The conductance hasn't been checked against measurements. The work functions missed our check, on 24 clean faces of ten elements, in films of 1.5 nm or more, against Derry, Kern and Worth's recommended values (as arXiv:1902.07811 quotes them). On average r²SCAN's were 0.28 eV (5.9%) off, PBEsol's 0.20 eV (4.2%) and RPBE's 0.41 eV (8.7%), mostly too low, where our mark was 5%. Their changes between faces were 38 to 43% off, against a mark of 35%, though about 89% had the right sign.", "results": {"r²SCAN": {"ballistic_conductance_along": {"[10-1]": {"in_quanta_of_2e2_over_h_per_nm_of_width": 19.6, "per_area_of_the_cross_section_per_fOhm_m2": 0.823, "the_bulk's_per_fOhm_m2": 0.799, "over_the_bulk's": 1.03, "quanta_with_the_chemical_potential_shifted_by_eV": {"-0.2": 19.2, "-0.1": 19.8, "+0.1": 18.5, "+0.2": 15.8}, "conductivity_over_the_bulk's_if_all_states_had_one_lifetime": 0.743}, "[1-21]": {"in_quanta_of_2e2_over_h_per_nm_of_width": 19.3, "per_area_of_the_cross_section_per_fOhm_m2": 0.812, "the_bulk's_per_fOhm_m2": 0.812, "over_the_bulk's": 1.0, "quanta_with_the_chemical_potential_shifted_by_eV": {"-0.2": 19.2, "-0.1": 19.6, "+0.1": 18.3, "+0.2": 15.7}, "conductivity_over_the_bulk's_if_all_states_had_one_lifetime": 0.743}}, "density_of_states_at_the_chemical_potential_per_eV_and_atom_of_the_conductor": 0.484, "the_bulk's_density_of_states": 0.32, "work_function_eV": 5.22, "excess_energy_eV_per_atom": 0.145, "excess_energy_per_nominal_surface_J_m2": 1.71}, "PBEsol": {"lengths_scaled_by": 0.9999, "ballistic_conductance_along": {"[10-1]": {"in_quanta_of_2e2_over_h_per_nm_of_width": 19.4, "per_area_of_the_cross_section_per_fOhm_m2": 0.817, "the_bulk's_per_fOhm_m2": 0.804, "over_the_bulk's": 1.02, "quanta_with_the_chemical_potential_shifted_by_eV": {"-0.2": 19.2, "-0.1": 19.8, "+0.1": 18.0, "+0.2": 15.5}, "conductivity_over_the_bulk's_if_all_states_had_one_lifetime": 0.711}, "[1-21]": {"in_quanta_of_2e2_over_h_per_nm_of_width": 19.1, "per_area_of_the_cross_section_per_fOhm_m2": 0.803, "the_bulk's_per_fOhm_m2": 0.819, "over_the_bulk's": 0.981, "quanta_with_the_chemical_potential_shifted_by_eV": {"-0.2": 19.2, "-0.1": 19.5, "+0.1": 17.8, "+0.2": 15.4}, "conductivity_over_the_bulk's_if_all_states_had_one_lifetime": 0.711}}, "density_of_states_at_the_chemical_potential_per_eV_and_atom_of_the_conductor": 0.526, "the_bulk's_density_of_states": 0.337, "work_function_eV": 5.15, "excess_energy_eV_per_atom": 0.148, "excess_energy_per_nominal_surface_J_m2": 1.75}, "RPBE": {"lengths_scaled_by": 1.0134, "ballistic_conductance_along": {"[10-1]": {"in_quanta_of_2e2_over_h_per_nm_of_width": 19.2, "per_area_of_the_cross_section_per_fOhm_m2": 0.799, "the_bulk's_per_fOhm_m2": 0.783, "over_the_bulk's": 1.02, "quanta_with_the_chemical_potential_shifted_by_eV": {"-0.2": 19.0, "-0.1": 19.5, "+0.1": 17.8, "+0.2": 15.2}, "conductivity_over_the_bulk's_if_all_states_had_one_lifetime": 0.722}, "[1-21]": {"in_quanta_of_2e2_over_h_per_nm_of_width": 19.0, "per_area_of_the_cross_section_per_fOhm_m2": 0.788, "the_bulk's_per_fOhm_m2": 0.798, "over_the_bulk's": 0.988, "quanta_with_the_chemical_potential_shifted_by_eV": {"-0.2": 19.0, "-0.1": 19.3, "+0.1": 17.6, "+0.2": 15.2}, "conductivity_over_the_bulk's_if_all_states_had_one_lifetime": 0.722}}, "density_of_states_at_the_chemical_potential_per_eV_and_atom_of_the_conductor": 0.548, "the_bulk's_density_of_states": 0.354, "work_function_eV": 5.0, "excess_energy_eV_per_atom": 0.117, "excess_energy_per_nominal_surface_J_m2": 1.35}}, "agreement_on_the_conductance_per_area": {"[10-1]": {"range_across_methods_as_percent_of_their_mean": 3, "it_is": "within 3% of the bulk's in at least one method"}, "[1-21]": {"range_across_methods_as_percent_of_their_mean": 3, "it_is": "within 3% of the bulk's in at least one method"}}, "inside_the_film": {"about": "In r²SCAN. The shares of the conductance along [10-1] weigh each state by its projections on the atoms' spheres, which favour d orbitals.", "layers": 18, "spacings_of_the_top_layers_in_the_bulk_and_here_A": [[0.767, 0.657], [0.767, 0.774], [1.534, 1.515]], "percent_of_the_conductance_by_layer_from_the_top": [["Si", 2.8], ["Co", 15.5], ["Si", 2.0], ["Si", 1.7], ["Co", 11.5], ["Si", 1.6], ["Si", 1.6], ["Co", 11.9], ["Si", 1.4], ["Si", 1.4], ["Co", 11.9], ["Si", 1.6], ["Si", 1.6], ["Co", 11.5], ["Si", 1.7], ["Si", 2.0], ["Co", 15.5], ["Si", 2.8]]}, "structure_in_r²SCAN": {"repeat_A": [[3.757, 0.0, 0.0], [1.8785, 3.2536, 0.0]], "currents'_directions": {"[10-1]": [1.0, 0.0, 0.0], "[1-21]": [0.0, -1.0, 0.0]}, "atoms_A": [["Si", 1.878, 1.085, 7.621], ["Co", 0.0, 0.0, 8.278], ["Si", 3.757, 2.169, 9.052], ["Si", 0.0, 0.0, 10.567], ["Co", 3.757, 2.169, 11.353], ["Si", 1.878, 1.085, 12.117], ["Si", 3.757, 2.169, 13.657], ["Co", 1.878, 1.085, 14.421], ["Si", 0.0, 0.0, 15.176], ["Si", 1.878, 1.085, 16.724], ["Co", 0.0, 0.0, 17.479], ["Si", 3.757, 2.169, 18.243], ["Si", 0.0, 0.0, 19.783], ["Co", 3.757, 2.169, 20.547], ["Si", 1.878, 1.085, 21.333], ["Si", 3.757, 2.169, 22.848], ["Co", 1.878, 1.085, 23.622], ["Si", 0.0, 0.0, 24.279]]}, "run_times": ["r²SCAN relaxation of a bulk crystal, in VASP, 2 runs (3 atoms): 20 to 49 s each on 16 vCPUs (AMD EPYC).", "r²SCAN bands of a bulk crystal, in VASP (3 atoms): 301 s on 32 vCPUs (AMD EPYC).", "PBEsol relaxation of a bulk crystal, in VASP, 2 runs (3 atoms): 12 to 26 s each on 16 vCPUs (AMD EPYC).", "PBEsol bands of a bulk crystal, in VASP (3 atoms): 138 s on 32 vCPUs (AMD EPYC).", "RPBE relaxation of a bulk crystal, in VASP, 2 runs (3 atoms): 9 to 20 s each on 16 vCPUs (AMD EPYC).", "RPBE bands of a bulk crystal, in VASP (3 atoms): 169 s on 32 vCPUs (AMD EPYC).", "PBEsol relaxation of a film, in VASP, 2 runs (18 atoms): 158 to 906 s each on 16 vCPUs (AMD EPYC).", "r²SCAN relaxation of a film, in VASP (18 atoms): 659 s on 16 vCPUs (AMD EPYC).", "r²SCAN single point of a film, in VASP, 2 runs (18 atoms): 637 to 767 s each on 16 vCPUs (AMD EPYC, Intel Xeon).", "r²SCAN bands of a film, in VASP (18 atoms): 4,270 s on 16 vCPUs (AMD EPYC).", "r²SCAN single point of a bulk crystal, in VASP (3 atoms): 129 s on 16 vCPUs (AMD EPYC).", "PBEsol bands of a film, in VASP (18 atoms): 2,594 s on 16 vCPUs (AMD EPYC).", "PBEsol single point of a bulk crystal, in VASP (3 atoms): 29 s on 16 vCPUs (AMD EPYC).", "RPBE bands of a film, in VASP (18 atoms): 1,855 s on 16 vCPUs (Intel Xeon).", "RPBE single point of a bulk crystal, in VASP (3 atoms): 45 s on 16 vCPUs (AMD EPYC)."]}